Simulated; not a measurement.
{"material": "HfO2 with Si on 6.25% of the cation sites, with the dopants filling adjacent cation planes in turn, normal to the polar phase's c axis, stress-free", "series": ["HfO2 with 2 Si on cation sites, in a cell of 32 formula units, stress-free: the dopants' arrangement changes", "HfO2 with 2 X on cation sites, in a cell of 32 formula units, with the dopants filling adjacent cation planes in turn, normal to the polar phase's c axis, stress-free: the element X changes", "HfO2 with n Si on cation sites, in a cell of 32 formula units, with the dopants filling adjacent cation planes in turn, normal to the polar phase's c axis, stress-free: the number n changes"], "method": "Plane-wave PAW DFT in our DFT code, with static nuclei, in a neutral periodic cell of 32 formula units, Hf30Si2O64. Structures were searched with the learned potential PET-MAD, which also proposed the steps, and relaxed on r²SCAN+rVV10's forces at the k-point (¼, ¼, ¼). Values in r²SCAN, PBEsol and LDA are each relaxed again in that functional, on its own lattice, and HSE06's are single points on the r²SCAN+rVV10 structures. Energies, gaps and charges are taken on four k-points that include Γ, after a search for lower electronic states, which also tries spin in the main method, and in the others if the gap is narrow. A gap is between the last filled and the first empty level there, a defect's included. The smooth cutoff is centred at 570 eV, or 510 eV in HSE06. The cell's edges are free and its angles held. The polar phase's long axis is a, its polar and spacer layers alternate along b, and its polar axis is c. Space groups are those of the pure oxides. The starting state was tested for a plateau by relaxing its atoms further, towards 0.001 eV/Å, and then its cell if they moved, and any fall of over 0.5 meV per formula unit was kept. The reversed states and any minimum on a route weren't tested so. Coordinations are Hoppe's effective ones, with their weighted bond lengths. The dopants' and vacancies' sites aren't searched again in the reversed state, so it can differ in energy. Uniform reversal is a climbing elastic band on which the rows of anions along c are held in step, as is the ions' net shift along a and b. The atoms are otherwise free. A barrier is its top over the starting state. That top wasn't tested for a second unstable direction, so a lower way may lie beside it. The polarisation is half the charge that a reversal moves along c, by Berry phases. Those phases, and the images' and the reversed state's energies, are at (¼, ¼, ¼). The steepest slope is the field along c at which the band's own path would run downhill throughout. Nothing is relaxed in a field, so it only estimates the intrinsic coercive field. Real films switch by nuclei and moving walls, at lower fields. The free path holds no atoms, and its barrier depends on the cell's size. It was searched with PET-MAD, on which its way between the saddles rests. The other methods have only the saddle that is highest in the main one.", "known_errors": ["The checks against measurements give mean differences, for r²SCAN+rVV10 unless another method is named. Our marks were set beforehand. A value's is in brackets, and changes between compositions or stresses have to be within 50% of their size, with 80% going the right way.", "The polarisation by the tetragonal route, against spontaneous ones inferred from Y-doped HfO2 films: 12% off on 3 values (mark 20%). This met our marks.", "That polarisation, against √3 times the remanent one of (111) HfO2 films with Ce, Y or Zr: 2.1 times as large on 5 values (mark 20%); the changes are 46% off; 2 of 2 go the right way. This missed our marks. A remanent value counts only the part of a film that is polar and switches.", "The steepest slope of a uniform reversal's energy against its polarisation, on the route where it's least, against the coercive fields along c of (111) HfO2 films with Ce, Y or Zr: 7.7 times as large on 5 values (mark 50%). This missed our marks. Films switch by nuclei and moving walls.", "Barriers have no measured values. Other dopants weren't checked, nor the effects of vacancies or strain.", "VASP's r²SCAN+rVV10 differs by 4% on 22 barriers (of 74 meV per formula unit on average).", "In undoped crystals, on 24 barriers (of 106 meV per formula unit on average), the differences from the RPA are 5% for r²SCAN+rVV10, 7% for r²SCAN, 5% for PBEsol, 9% for LDA and 12% for HSE06.", "The free path is searched twice, the second time harder, and the lower sound one is kept. ", "Our DFT code warns that the Berry phases' mesh is coarse, but 2×2×4 k-points changed 15 polarisations by 0.3% at most.", "Another quasi-random arrangement of the dopants changed 48 uniform barriers by 11% on average, and 37 meV per formula unit at most."], "starting_state": {"r²SCAN+rVV10": {"a_b_c_A": [5.259, 5.003, 5.03], "volume_per_cation_site_A3": 33.09, "by_element": {"Si": {"coordination": 5.0, "bond_A": 1.739, "bader_charge_e": 3.31}, "Hf": {"coordination": 6.5, "bond_A": 2.12, "bader_charge_e": 2.73}, "O": {"coordination": 3.1, "bond_A": 2.076, "bader_charge_e": -1.38}}, "mean_anion_shifts_from_fluorite_A": {"tetragonal_along_a": 0.378, "polar_along_c": 0.242, "antipolar_along_c": 0.249}}, "gap_eV": {"r²SCAN+rVV10": 4.89, "HSE06": 6.06}}, "uniform_reversal": {"by the tetragonal structure": {"motion": "The threefold oxygens go back through their fluorite sites, and the same layers end polar.", "barrier_meV_per_formula_unit": {"r²SCAN+rVV10": 21.5, "r²SCAN": 22.0, "PBEsol": 24.6, "LDA": 23.8, "HSE06": 21.6}, "polarisation_uC_per_cm2": {"r²SCAN+rVV10": 45.5, "r²SCAN": 43.3, "PBEsol": 46.2, "LDA": 49.1}, "steepest_slope_as_a_field_there_and_back_MV_per_cm": {"r²SCAN+rVV10": [11.8, 11.2], "r²SCAN": [13.1, 12.4], "PBEsol": [10.7, 10.7], "LDA": [10.3, 10.3]}, "reversed_state's_energy_meV_per_formula_unit": {"r²SCAN+rVV10": 0.0, "r²SCAN": 0.0, "PBEsol": 0.0, "LDA": 0.0}, "r²SCAN+rVV10": {"tetragonal_minimum": "a distorted one, in which only 60% of the Hf and Zr that could have eight bonds keep them", "note": "A structure on the way lies below both polar states, so they're only metastable against it.", "anions'_mean_travel_against_the_cations_A": 0.484, "effective_charge_of_an_anion_over_that_travel_e": -1.95, "images": {"charge_switched_uC_per_cm2": [0.0, 7.2, 16.3, 21.7, 33.9, 40.3, 45.7, 52.3, 59.5, 70.5, 74.1, 83.6, 91.1], "energy_meV_per_formula_unit": [0.0, 13.4, 21.5, 18.7, -0.9, -10.4, -15.2, -9.3, 2.7, 19.8, 21.5, 13.4, 0.0], "largest_force_left_eV_per_A": 0.07}}, "top": {"r²SCAN+rVV10": {"a_b_c_A": [5.25, 5.024, 5.022], "volume_per_cation_site_A3": 33.11, "by_element": {"Si": {"coordination": 4.0, "bond_A": 1.696, "bader_charge_e": 3.3}, "Hf": {"coordination": 6.2, "bond_A": 2.112, "bader_charge_e": 2.73}, "O": {"coordination": 2.9, "bond_A": 2.06, "bader_charge_e": -1.39}}, "mean_anion_shifts_from_fluorite_A": {"tetragonal_along_a": 0.367, "polar_along_c": -0.151, "antipolar_along_c": -0.16}}, "gap_eV": {"r²SCAN+rVV10": 4.98, "HSE06": 6.16}}}, "with the layers changing roles": {"motion": "The spacer layers turn polar as the polar ones turn into spacers. Halfway is the Pbcn structure, or the tetragonal one where the antipolar shift vanishes.", "barrier_meV_per_formula_unit": {"r²SCAN+rVV10": 61.1, "r²SCAN": 37.5, "PBEsol": 59.5, "LDA": 83.9, "HSE06": 27.0}, "HSE06_along_the_band": {"about": "The r²SCAN+rVV10 top is image 4, where the start is 0. HSE06 was run on each inner image whose r²SCAN+rVV10 energy over the start is positive and exceeds 80% of HSE06's at that top, and its highest counts as its top. Its own path wasn't relaxed.", "energy_by_image_meV_per_formula_unit": {"2": 18.9, "3": 27.0, "4": 23.2, "5": 19.4, "6": 2.4, "7": 4.6, "8": 18.4, "9": 22.7, "10": 15.1}}, "another_way": "In r²SCAN+rVV10 this band keeps an antipolar shift halfway, as the Pbcn structure does. A second band to the same state, begun by the tetragonal structure, has a barrier of 58.2 meV per formula unit. So this route's other values aren't for the lowest way to that state.", "polarisation_uC_per_cm2": {"r²SCAN+rVV10": 45.9, "r²SCAN": 43.7, "PBEsol": 46.4, "LDA": 49.2}, "steepest_slope_as_a_field_there_and_back_MV_per_cm": {"r²SCAN+rVV10": [13.6, 13.9], "r²SCAN": [10.3, 14.3], "PBEsol": [13.1, 13.4], "LDA": [18.5, 18.2]}, "reversed_state's_energy_meV_per_formula_unit": {"r²SCAN+rVV10": -13.8, "r²SCAN": -9.5, "PBEsol": -14.0, "LDA": -18.4}, "antipolar_shift_near_halfway_A": {"r²SCAN+rVV10": 0.36, "r²SCAN": 0.37, "PBEsol": 0.36, "LDA": 0.34}, "r²SCAN+rVV10": {"anions'_mean_travel_against_the_cations_A": 0.489, "effective_charge_of_an_anion_over_that_travel_e": -1.94, "images": {"charge_switched_uC_per_cm2": [0.0, 9.6, 18.7, 27.1, 35.0, 39.6, 44.8, 51.5, 57.7, 64.3, 72.9, 82.6, 91.8], "energy_meV_per_formula_unit": [0.0, 12.0, 36.7, 55.3, 61.2, 57.6, 45.0, 45.3, 49.7, 45.4, 27.2, -0.1, -13.8], "largest_force_left_eV_per_A": 0.05}}, "top": {"r²SCAN+rVV10": {"a_b_c_A": [5.539, 4.941, 5.104], "volume_per_cation_site_A3": 34.91, "by_element": {"Si": {"coordination": 4.9, "bond_A": 1.752, "bader_charge_e": 3.3}, "Hf": {"coordination": 5.8, "bond_A": 2.081, "bader_charge_e": 2.74}, "O": {"coordination": 2.7, "bond_A": 2.042, "bader_charge_e": -1.39}}, "mean_anion_shifts_from_fluorite_A": {"tetragonal_along_a": 0.517, "polar_along_c": 0.057, "antipolar_along_c": 0.325}}, "gap_eV": {"r²SCAN+rVV10": 5.24, "HSE06": 6.37}}}, "across the cation planes": {"motion": "The threefold oxygens go on through a plane of cations, by the Pbcm structure. That moves charge the opposite way to the other two routes.", "barrier_meV_per_formula_unit": {"r²SCAN+rVV10": 203.7, "r²SCAN": 219.9, "PBEsol": 200.1, "LDA": 193.0, "HSE06": 239.3}, "polarisation_uC_per_cm2": {"r²SCAN+rVV10": 76.2, "r²SCAN": 77.7, "PBEsol": 75.6, "LDA": 75.0}, "steepest_slope_as_a_field_there_and_back_MV_per_cm": {"r²SCAN+rVV10": [27.3, 26.9], "r²SCAN": [28.0, 29.1], "PBEsol": [25.3, 25.8], "LDA": [26.0, 26.1]}, "reversed_state's_energy_meV_per_formula_unit": {"r²SCAN+rVV10": 0.0, "r²SCAN": 0.1, "PBEsol": 0.0, "LDA": 0.0}, "r²SCAN+rVV10": {"anions'_mean_travel_against_the_cations_A": 0.774, "effective_charge_of_an_anion_over_that_travel_e": -2.03, "images": {"charge_switched_uC_per_cm2": [0.0, 8.0, 17.9, 33.7, 53.2, 76.2, 99.9, 119.4, 134.7, 144.4, 152.4], "energy_meV_per_formula_unit": [0.0, 13.9, 65.2, 130.3, 184.7, 203.7, 183.2, 127.4, 64.2, 14.1, 0.0], "largest_force_left_eV_per_A": 0.07}}, "top": {"r²SCAN+rVV10": {"a_b_c_A": [5.242, 4.924, 4.969], "volume_per_cation_site_A3": 32.06, "by_element": {"Si": {"coordination": 4.9, "bond_A": 1.764, "bader_charge_e": 3.28}, "Hf": {"coordination": 6.2, "bond_A": 2.113, "bader_charge_e": 2.72}, "O": {"coordination": 2.9, "bond_A": 2.066, "bader_charge_e": -1.38}}, "mean_anion_shifts_from_fluorite_A": {"tetragonal_along_a": 0.368, "polar_along_c": 0.621, "antipolar_along_c": 0.621}}, "gap_eV": {"r²SCAN+rVV10": 4.68, "HSE06": 5.73}}}}, "easiest_uniform_route": {"r²SCAN+rVV10": "by the tetragonal structure", "r²SCAN": "by the tetragonal structure", "PBEsol": "by the tetragonal structure", "LDA": "by the tetragonal structure", "HSE06": "by the tetragonal structure", "note": "r²SCAN+rVV10 counts the second band with the layers changing roles. The other methods have only the first bands."}, "lowest_free_path_found": {"search": "PET-MAD relaxed 14 paths, towards 3 reversed states. The one that was kept, by its r²SCAN+rVV10 top, began as the route by the tetragonal structure, taken as a moving front. It has 4 high summits in PET-MAD, of which r²SCAN+rVV10 refined 2. No path began from the second, lower band with the layers changing roles, which might have led to a lower one.", "barrier_meV_per_formula_unit": {"r²SCAN+rVV10": 16.1, "r²SCAN": 18.1, "PBEsol": 13.2, "LDA": 11.5, "HSE06": 19.5}, "PET-MAD": {"deepest_well_on_the_way_under_both_polar_states_meV_per_formula_unit": 13}, "r²SCAN+rVV10": {"barrier_eV_per_cell": 0.52, "barrier_over_the_lowest_uniform_one": 0.75, "rows_of_oxygen_at_the_top": {"under a fifth of the way": 0, "on their way": 0, "over four fifths of the way": 8}}, "top": {"r²SCAN+rVV10": {"a_b_c_A": [5.261, 4.994, 5.021], "volume_per_cation_site_A3": 32.98, "by_element": {"Si": {"coordination": 4.7, "bond_A": 1.772, "bader_charge_e": 3.28}, "Hf": {"coordination": 6.5, "bond_A": 2.117, "bader_charge_e": 2.73}, "O": {"coordination": 3.1, "bond_A": 2.081, "bader_charge_e": -1.38}}, "mean_anion_shifts_from_fluorite_A": {"tetragonal_along_a": 0.387, "polar_along_c": -0.231, "antipolar_along_c": -0.259}}, "gap_eV": {"r²SCAN+rVV10": 4.85, "HSE06": 6.02}}}, "changes": {"from": "HfO2 with Si on 6.25% of the cation sites, stress-free", "the barrier to uniform reversal by the tetragonal structure, in meV per formula unit": {"r²SCAN+rVV10": -11.5, "r²SCAN": -8.8, "PBEsol": -12.0, "LDA": -16.1, "HSE06": -6.9, "methods_agree_on_the_sign": "yes"}, "the barrier to uniform reversal with the layers changing roles, in meV per formula unit": {"r²SCAN+rVV10": 22.9, "PBEsol": 21.4, "LDA": 14.6, "HSE06": 16.7, "methods_agree_on_the_sign": "yes"}, "the barrier to uniform reversal across the cation planes, in meV per formula unit": {"r²SCAN+rVV10": 12.4, "r²SCAN": 18.9, "PBEsol": 8.1, "LDA": 20.6, "HSE06": 23.8, "methods_agree_on_the_sign": "yes"}, "the barrier on the lowest free path found, in meV per formula unit": {"r²SCAN+rVV10": 4.2, "r²SCAN": 3.9, "PBEsol": -3.9, "LDA": -1.0, "methods_agree_on_the_sign": "no", "note": "The other case's record lists a doubt on this."}, "the polarisation that reverses by the tetragonal structure, in μC/cm²": {"r²SCAN+rVV10": 2.9, "r²SCAN": 4.0, "PBEsol": 2.6, "LDA": 2.0, "methods_agree_on_the_sign": "yes"}, "the polarisation that reverses across the cation planes, in μC/cm²": {"r²SCAN+rVV10": -4.8, "r²SCAN": -5.5, "PBEsol": -4.6, "LDA": -4.0, "methods_agree_on_the_sign": "yes"}}, "r²SCAN+rVV10_structure_at_the_top_by_the_tetragonal_structure": {"cell_A": [[10.501, 0.0, 0.0], [0.0, 10.048, 0.0], [0.0, 0.0, 10.043]], "fractional_positions": {"Si": "0.0001 0.9952 0.0120; 0.7351 0.7441 0.0259", "Hf": "0.9810 0.0022 0.5203; 0.0034 0.2391 0.2661; 0.0018 0.2389 0.7788; 0.9865 0.5012 0.0277; 0.9754 0.5066 0.5333; 0.0099 0.7501 0.2640; 0.0085 0.7527 0.7816; 0.2625 0.0112 0.2832; 0.2621 0.0051 0.7757; 0.2403 0.2482 0.0321; 0.2254 0.2446 0.5286; 0.2545 0.5055 0.2801; 0.2505 0.5003 0.7767; 0.2447 0.7511 0.0221; 0.2289 0.7410 0.5256; 0.4858 0.0079 0.0319; 0.4863 0.0077 0.5286; 0.5152 0.2487 0.2832; 0.5074 0.2429 0.7764; 0.4866 0.5023 0.0238; 0.4830 0.5036 0.5261; 0.5132 0.7476 0.2764; 0.5025 0.7370 0.7772; 0.7575 0.9813 0.2553; 0.7533 0.0006 0.7822; 0.7365 0.2445 0.0200; 0.7398 0.2395 0.5215; 0.7624 0.5027 0.2773; 0.7538 0.5108 0.7866; 0.7316 0.7422 0.5339", "O": "0.1564 0.1308 0.1642; 0.1021 0.1125 0.4026; 0.1358 0.1121 0.6587; 0.0929 0.0992 0.9189; 0.0853 0.3604 0.1177; 0.1664 0.3496 0.3639; 0.0701 0.3526 0.6191; 0.1626 0.3433 0.8643; 0.1554 0.6354 0.1564; 0.1003 0.6147 0.4049; 0.1326 0.6144 0.6575; 0.0995 0.6154 0.9072; 0.0739 0.8751 0.0964; 0.1693 0.8537 0.3605; 0.0716 0.8509 0.6132; 0.1768 0.8452 0.8530; 0.4002 0.1454 0.1562; 0.3562 0.1422 0.4110; 0.3880 0.1359 0.6585; 0.3523 0.1339 0.9076; 0.3279 0.4063 0.1173; 0.4175 0.4017 0.3651; 0.3198 0.3999 0.6147; 0.4111 0.3920 0.8694; 0.4061 0.6483 0.1390; 0.3534 0.6428 0.3954; 0.3843 0.6398 0.6463; 0.3505 0.6342 0.8948; 0.3264 0.9065 0.1166; 0.4247 0.9030 0.3643; 0.3235 0.9002 0.6113; 0.4235 0.8938 0.8715; 0.6503 0.1183 0.1443; 0.6050 0.1107 0.3971; 0.6422 0.1099 0.6468; 0.6028 0.1052 0.8938; 0.5881 0.3691 0.1297; 0.6694 0.3551 0.3736; 0.5695 0.3479 0.6158; 0.6585 0.3573 0.8748; 0.6666 0.6344 0.1361; 0.6038 0.6090 0.3947; 0.6332 0.6095 0.6503; 0.5984 0.6077 0.8947; 0.5879 0.8717 0.1305; 0.6706 0.8509 0.3751; 0.5780 0.8564 0.6282; 0.6842 0.8395 0.8929; 0.9142 0.0861 0.1204; 0.8507 0.1338 0.3766; 0.8903 0.1392 0.6363; 0.8436 0.1544 0.8784; 0.8423 0.3629 0.1337; 0.9189 0.3904 0.3767; 0.8162 0.4000 0.6221; 0.9132 0.4049 0.8666; 0.9175 0.5955 0.1843; 0.8486 0.6323 0.4173; 0.8835 0.6374 0.6743; 0.8391 0.6450 0.9381; 0.8261 0.8350 0.1267; 0.9170 0.8946 0.3635; 0.8292 0.8916 0.6289; 0.9288 0.9162 0.8844"}}, "run_times": ["tighter r²SCAN+rVV10 relaxations of the phases in our DFT code, 5 runs (96 atoms): 91 to 223 s each on 8 vCPUs (AMD EPYC, Intel Xeon).", "one route's r²SCAN+rVV10 relaxations and elastic bands in our DFT code, with starts and steps from PET-MAD, 5 runs (96 atoms): 1,676 to 2,726 s each on 8 vCPUs (AMD EPYC, Intel Xeon).", "a search for paths with PET-MAD, and its r²SCAN+rVV10 saddles in our DFT code, 2 runs (96 atoms): 920 to 1,389 s each on 16 vCPUs (Intel Xeon).", "r²SCAN+rVV10 single points in our DFT code, with a search for lower electronic states and Bader charges (96 atoms): 2,558 s on 8 vCPUs (Intel Xeon).", "the phases, bands and saddle relaxed again in r²SCAN, in our DFT code, with steps from PET-MAD (96 atoms): 2,081 s on 8 vCPUs (AMD EPYC).", "tighter r²SCAN relaxations of the phases in our DFT code (96 atoms): 414 s on 8 vCPUs (Intel Xeon).", "r²SCAN single points in our DFT code, with a search for lower electronic states (96 atoms): 918 s on 8 vCPUs (AMD EPYC).", "the phases, bands and saddle relaxed again in PBEsol, in our DFT code, with steps from PET-MAD (96 atoms): 1,525 s on 8 vCPUs (Intel Xeon).", "tighter PBEsol relaxations of the phases in our DFT code (96 atoms): 297 s on 8 vCPUs (Intel Xeon).", "PBEsol single points in our DFT code, with a search for lower electronic states (96 atoms): 251 s on 8 vCPUs (Intel Xeon).", "the phases, bands and saddle relaxed again in LDA, in our DFT code, with steps from PET-MAD (96 atoms): 3,811 s on 8 vCPUs (Intel Xeon).", "tighter LDA relaxations of the phases in our DFT code (96 atoms): 323 s on 8 vCPUs (Intel Xeon).", "LDA single points in our DFT code, with a search for lower electronic states (96 atoms): 214 s on 8 vCPUs (AMD EPYC).", "HSE06 single points in our DFT code, with a search for lower electronic states (96 atoms): 3,835 s on 16 vCPUs (Intel Xeon).", "r²SCAN+rVV10 single points in our DFT code, with a search for lower electronic states and Berry phases (96 atoms): 4,526 s on 8 vCPUs (Intel Xeon).", "r²SCAN single points in our DFT code, with a search for lower electronic states and Berry phases (96 atoms): 2,816 s on 8 vCPUs (Intel Xeon).", "PBEsol single points in our DFT code, with a search for lower electronic states and Berry phases (96 atoms): 596 s on 8 vCPUs (AMD EPYC).", "LDA single points in our DFT code, with a search for lower electronic states and Berry phases (96 atoms): 448 s on 8 vCPUs (AMD EPYC).", "r²SCAN+rVV10 single points in our DFT code, with a search for lower electronic states (96 atoms): 280 s on 8 vCPUs (AMD EPYC).", "HSE06 single points in our DFT code, with a search for lower electronic states (96 atoms): 82 s on one H100."]}